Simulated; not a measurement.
{"formula": "TiW3N4", "space_group": "Pm-3m", "property": "lattice thermal conductivity", "of": {"temperature_K": 300}, "method": {"name": "harmonic phonons by finite displacements in r²SCAN", "program": "Our DFT code for the forces and phonopy 4.13 for the interpolation, with our own scripts for the force constants and sums", "known_error": "In our tests of r²SCAN, 11 of 136 crystals with a measured structure had an imaginary mode, and in 7 crystals whose lowest mode was at 20i to 73i cm⁻¹, VASP's lay within 9 cm⁻¹ of it."}, "notes": ["The electrons are smeared by 0.15 eV, which weakens any anomaly that comes from the Fermi surface.", "In a metal an imaginary mode can depend on the functional: in our test on a compound without moments, one of about 70i cm⁻¹ in r²SCAN was a real 75 in PBEsol.", "The k-points can move a metal's low modes far: in our tests a denser mesh raised one by half in one metal, and made a large imaginary one real in another.", "The values leave out spin–orbit coupling."], "caution": "Some of these results are doubtful; see the notes after them.", "structure": {"cell": {"a": 4.305}, "sites": [["Ti", "1a", 0, 0, 0], ["W", "3c", 0, 0.5, 0.5], ["N", "1b", 0.5, 0.5, 0.5], ["N", "3d", 0.5, 0, 0]], "relaxed_in": "r²SCAN", "starting_structure": "an ordered model of a disordered alloy, made by putting other elements into a structure from the Materials Project or the Crystallography Open Database and relaxing it with the learned potential PET-OMat"}, "values": {"conductivity_W_per_m_K": null}, "ground_state": {"method": "r²SCAN", "program": "our DFT code", "energy_above_hull_meV_per_atom": 534, "magnetic_order": "none"}, "notes_on_the_results": {"notes": ["No conductivity was calculated, since the Boltzmann equation needs every phonon to be real.", "The imaginary modes weren't calculated again with more k-points, although too few can make one where the bands are steep.", "There are imaginary modes at 4 of the 5 wavevectors that were calculated. The lowest calculated mode is 367i cm⁻¹ at Γ. It has 51% of its kinetic energy on W and 49% on N. N moves furthest. So the crystal, as calculated, would distort at 0 K."]}, "run_times": {"this_property": ["Our DFT code, r²SCAN single point (8 atoms, 1,024 k-points): 10 s on 4 vCPUs (AMD EPYC).", "Our DFT code, r²SCAN single point, 13 runs: from 12 s (8 atoms, 1,024 k-points) to 71 s (32 atoms, 256 k-points) on 16 vCPUs (AMD EPYC), summing to 7.7 min.", "phonopy, phonon spectrum and thermal properties from given force constants (8 atoms): 2 s on 4 vCPUs (AMD EPYC).", "phonopy, phonon density of states from given force constants (8 atoms): 2 s on 4 vCPUs (AMD EPYC).", "Together these used 2.1 vCPU-hours."]}}